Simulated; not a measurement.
{"formula": "LaAuZn2Al", "space_group": "Imm2", "property": "orbital make-up of the electronic states", "method": {"name": "r²SCAN, with Löwdin's projections of the states", "program": "our DFT code", "known_error": "In our tests on 61 crystals, our DFT code and VASP agreed within 0.05 eV on a centre and 1 point on a share nine times in ten, but another choice of orbitals often changes a share by 10 to 60% of itself, and typically moves a centre by 0.1 eV, or by 0.3 for an early metal's d and 0.7 for a metal's p."}, "notes": ["Our DFT code projects the states on free atoms' orbitals, made orthogonal by Löwdin's method, and our own script averages over energy, so counts and shares are approximate.", "A shell's centre is the mean energy of the middle 80% of its filled states, over all its element's atoms, and its marks are the means around their 10% and 90% points. Its count includes its share of the bonds, so a formally empty shell has one too.", "In our tests against measurement (in arXiv:1505.05245 and arXiv:2007.11150), r²SCAN put the d states of Zn and Cd 1.6 to 3.2 eV too high.", "Energies are from the Fermi level, and states are counted down to −12 eV, or −17 for La 5d, Zn 3d and Al 3p. A shell may have gaps between its marks, so its centre is a mean and needn't be a level. Weight in a distant band can pull a mark far out, and the centre too.", "Densities of states are of both spins, and are converged to about 5%, except beside narrow peaks and in dips. Those at the Fermi level are averaged over about 0.1 eV, so beside a steep edge they take in its tail.", "The rest of the states lies in shells that aren't named, such as most elements' outer s, or in no orbital, as between the atoms. Most metals' empty p shells aren't projected on, so their neighbours' counts and shares take in part of that weight.", "The d shell of La is wide enough to take in part of the neighbours' states, so its weight in the filled states and at the Fermi level can be too high.", "The f shell of La is empty in the free atom, so its count is mixed in from other states, and its weight in the filled states and at the Fermi level depends much on the projection.", "These states are calculated without spin–orbit coupling, which would split Au 5d."], "values": {"filled_shells": {"La 5d": {"electrons_per_atom": 2.4, "centre_eV": -2.16, "lower_mark_eV": -6.3, "upper_mark_eV": -0.2}, "La 4f": {"electrons_per_atom": 0.2, "centre_eV": -1.65, "lower_mark_eV": -5.5, "upper_mark_eV": -0.2}, "Au 5d": {"electrons_per_atom": 9.6, "centre_eV": -5.13, "lower_mark_eV": -6.3, "upper_mark_eV": -4.0}, "Zn 3d": {"electrons_per_atom": 9.9, "centre_eV": -7.34, "lower_mark_eV": -7.7, "upper_mark_eV": -6.7}, "Al 3p": {"electrons_per_atom": 2.8, "centre_eV": -2.69, "lower_mark_eV": -6.7, "upper_mark_eV": -0.4}}, "states_at_the_fermi_level_per_eV_per_atom": 0.52, "mean_states_per_eV_per_atom_in_ranges_from_the_fermi_level": {"−1.5 to 0 eV": 0.52, "−0.3 to 0 eV": 0.59, "0 to 0.3 eV": 0.51, "0 to 1.5 eV": 0.37}, "shares_at_the_fermi_level_percent": {"La 5d": 42, "Al 3p": 21, "La 4f": 4, "Au 5d": 3, "Zn 3d": 1, "the rest": 28}, "states_at_the_fermi_level_per_eV_per_atom_of_its_element": {"La 5d": 1.1, "La 4f": 0.095, "Au 5d": 0.091, "Zn 3d": 0.012, "Al 3p": 0.55}}, "structure": {"cell": {"a": 4.296, "b": 4.313, "c": 10.937}, "sites": [["La", "2a", 0, 0, 0], ["Au", "2a", 0, 0, 0.378], ["Zn", "2a", 0, 0, 0.6146], ["Zn", "2b", 0, 0.5, 0.2399], ["Al", "2b", 0, 0.5, 0.7462]], "relaxed_in": "r²SCAN", "starting_structure": "a calculated one from the Alexandria database"}, "ground_state": {"method": "r²SCAN", "program": "our DFT code", "energy_above_hull_meV_per_atom": 28, "magnetic_order": "none"}, "notes_on_the_results": {"notes": ["Within 1.5 eV of the Fermi level the density of states, per eV and atom and averaged over about 0.1 eV, is highest (0.74) at −0.35 eV. It stays above half of that from −1.58 to +0.68 eV, which reaches beyond those 1.5 eV. Within 1.5 eV of the Fermi level it is lowest (0.22) at +1.20 eV."]}, "run_times": {"this_property": ["Our DFT code, r²SCAN single point with density of states (5 atoms, 9×9×9 k-mesh, 17×17×17 k-mesh for the density of states): 23 s on 16 vCPUs (AMD EPYC)."]}}